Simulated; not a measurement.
{"formula": "KLiTiF6", "space_group": "P312", "property": "lattice thermal conductivity", "of": {"temperature_K": 300}, "method": {"name": "the phonons' Boltzmann equation with three-phonon, four-phonon and isotope scattering, and wave-like tunnelling between branches, on forces from r²SCAN", "program": "The DFT code, phono3py 4.13 and FourPhonon 1.3, with our own scripts for the force constants", "known_error": "In our tests near 300 K, some in PBEsol, crystals that were too anharmonic for this method or had imaginary modes came out at 0.3 to 4 times the measured value."}, "notes": ["The crystal is taken as perfectly ordered, and any mixing of its elements on one kind of site, as in a solid solution, would usually lower the conductivity, and greatly if their masses differ widely.", "Wavevectors q are in the reciprocal axes of the conventional cell.", "The remaining notes are on the crystal's structure and ground state.", "The gap of a halide in r²SCAN is typically 25 to 35% too narrow, by our tests."], "caution": "Some of these results are doubtful; see the notes after them.", "structure": {"cell": {"a": 5.189, "c": 5.694}, "sites": [["K", "1a", 0, 0, 0], ["Li", "1d", "1/3", "2/3", 0.5], ["Ti", "1f", "2/3", "1/3", 0.5], ["F", "6l", 0.3892, 0.0207, 0.3122]], "relaxed_in": "r²SCAN", "starting_structure": "a calculated one from the Alexandria database"}, "values": {"conductivity_W_per_m_K": null}, "ground_state": {"method": "r²SCAN", "program": "dft", "energy_above_hull_meV_per_atom": 8, "magnetic_order": "none"}, "notes_on_the_results": {"notes": ["The conductivity isn't settled, since at 300 K the calculated widths of its phonons are on average 10.3% of their frequencies, and we trust this perturbation theory only up to 8%. The fitted force constants give no imaginary phonon.", "The solution itself came to 1.21 W/(m K), as a mean over directions. That and the figures below may be far off, and count as no values. In our tests, crystals that were too anharmonic mostly came out at 0.4 to 0.9 times their measured conductivities, but CuI at 4 times. The force constants were fitted to the forces in 158 randomly displaced supercells, with Born charges found by perturbation theory with r²SCAN.", "By direction, the solution came to 1.34 W/(m K) in the plane of a and b, and 0.94 along c.", "The heat capacity is 2.34 MJ/(m³ K). In displacements as large as classical thermal motion's, the cubic forces are 21% of the harmonic ones. The strongest bonds set that figure, which says little of a loosely held atom. Over all the modes, most of which carry little heat, the phonons' widths are on average 10.3% of their frequencies. Four-phonon collisions make 24% of the scattering of those that carry the heat.", "Half of the heat is carried by phonons below 48 cm⁻¹, and nine tenths below 239, in a spectrum that reaches 705 and whose widest gap runs from 407 to 463. Half is carried by free paths of over 4.5 nm, in modes that hold 1.3% of the heat capacity. Half is carried by phonons that are faster than 2.2 km/s, and half by those that live longer than 2.1 ps. These medians follow whichever modes still carry the heat, so more scattering can raise them.", "By frequency, in steps of 100 cm⁻¹ from zero, the shares of the heat are 80, 9, 2, 1, 1 and 2%, with 4% above 600. By branch, counted from the lowest at each wavevector, the first 6 carry 21, 27, 28, 3, 2 and 3%, and the other 21 together 16%.", "These are the 8 modes with the largest shares of the heat on this mesh of 1,089 wavevectors, each with its number of equivalent wavevectors, its frequency, speed and lifetime, and their joint share: branch 3 at q = (1/11, 0, 0), ×6, 32 cm⁻¹, 4.7 km/s, 10 ps, 8.4%; branch 3 at q = (1/11, 0, 1/9), ×12, 41 cm⁻¹, 4.2 km/s, 3.5 ps, 4.0%; branch 1 at q = (1/11, 0, 1/9), ×12, 21 cm⁻¹, 2.5 km/s, 9.5 ps, 3.9%; branch 2 at q = (1/11, 0, 1/9), ×12, 23 cm⁻¹, 2.9 km/s, 6.5 ps, 3.5%; branch 2 at q = (1/11, 0, 0), ×6, 21 cm⁻¹, 3.0 km/s, 8.1 ps, 2.8%; branch 3 at q = (0, 0, 1/9), ×2, 25 cm⁻¹, 3.6 km/s, 14 ps, 2.5%; branch 3 at q = (1/11, 1/11, 0), ×6, 55 cm⁻¹, 4.5 km/s, 3.3 ps, 1.9%; branch 2 at q = (2/11, 0, 1/9), ×12, 39 cm⁻¹, 2.9 km/s, 4.0 ps, 1.7%. The modes nearest Γ also stand for the longer waves that the mesh misses, so their shares, and those of the lowest frequencies, depend on the mesh. The four-phonon rates are sampled at random, so the lifetime and share of a mode that is scattered mostly that way can be far off.", "It would be 24% higher without four-phonon scattering, the same with one isotope of each element, and the same by relaxation times. Tunnelling between modes gives 32% of it, or 0.38 W/(m K), which is left out of the shares of the heat above. Our own correction for the longest sound waves, which phono3py's mesh samples poorly, gives 8% of the conductivity. In grains of 100 nm, whose walls scatter every phonon, it is 1.11 W/(m K), or 92% as much. That includes 0.38 W/(m K) of tunnelling, which was calculated again with the walls' scattering added to the modes' widths. Of the heat in those grains, tunnelling aside, half is carried below 53 cm⁻¹ and nine tenths below 259, and the lowest three branches carry 73%. With tunnelling, the conductivity within such a grain is 1.23 W/(m K) along a, 1.23 along b and 0.88 along c. Tunnelling isn't calculated again for the mean values without four-phonon scattering and with one isotope of each element, but is held at 0.38 W/(m K).", "By the fitted force constants, the lowest optical mode at Γ is 88 cm⁻¹, with 68% of its kinetic energy on F and 31% on K; and the lowest mode of the waves that double the cell, at L, is 35 cm⁻¹, moving the atoms mostly perpendicular to c, with 62% of its kinetic energy on F, 21% on K and 15% on Ti. Under 40 cm⁻¹ the fit can be off by tens of cm⁻¹, and can hide a weak instability. A mode can be low because its atoms are heavy, so these shares needn't show which atom is held most loosely.", "At 300 K its phonons are strongly damped. Heat then also shifts their frequencies, which is left out, and can change the value by a third or more.", "A separate calculation of its harmonic spectrum, by frozen waves, found no imaginary mode at its own wavevectors."]}, "run_times": {"this_property": ["Drawing of randomly displaced supercells: 2 s on 4 vCPUs (AMD EPYC).", "r²SCAN single point, 158 runs: from 6 s (27 atoms, 12 k-points) to 39 s (45 atoms, 9 k-points) on 4 vCPUs, summing to 55 min.", "r²SCAN single point, 4 runs (45 atoms, 12 k-points): 9 to 23 s each on 16 vCPUs (Intel Xeon), summing to 57 s.", "r²SCAN DFPT permittivity and Born charges with their ground state (9 atoms, 81 k-points, further k-points of its own for the field's response): 16 s on 4 vCPUs (Intel Xeon).", "phono3py and FourPhonon, phonon Boltzmann transport with three-phonon scattering and randomly sampled four-phonon processes, after a fit of force constants to given forces (9 atoms, 1,089 three-phonon q-points): 4.4 min on 16 vCPUs (Intel Xeon).", "Together these used 5.1 vCPU-hours."]}}